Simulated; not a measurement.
{"formula": "Ba6La2Ga4O15", "space_group": "Cc", "property": "spin–orbit splittings at the band edges", "method": {"name": "r²SCAN with spin–orbit coupling", "program": "dft", "known_error": "In our tests on 11 semiconductors with no atom heavier than tellurium, r²SCAN's split-off energies were typically 5% under the measured ones (in Carrier and Wei, arXiv:cond-mat/0403409), while its gaps are usually too narrow, and its spin splittings have had only one test against measurement (Sakano et al., arXiv:1205.3005)."}, "notes": ["The bands, and so the gap, were made self-consistent with spin–orbit coupling, with no atom moved.", "Coordinates of k are in the reciprocal axes of the conventional cell.", "The remaining notes are on the crystal's structure and ground state.", "The gap in r²SCAN is typically 20 to 30% too narrow, by our tests."], "structure": {"cell": {"a": 11.912, "b": 20.416, "c": 7.102, "beta": 90.57}, "sites": [["Ba", "4a", 0, 0.0019, 0], ["Ba", "4a", 0.0045, 0.1746, 0.3364], ["Ba", "4a", 0.2202, 0.2626, 0.6666], ["Ba", "4a", 0.2378, 0.4137, 0.3343], ["Ba", "4a", 0.2584, 0.0876, 0.8239], ["Ba", "4a", 0.5002, 0.167, 0.5177], ["La", "4a", -0.0011, 0.4796, 0.6614], ["La", "4a", 0.2827, 0.2403, 0.1644], ["Ga", "4a", 0.0047, 0.1782, 0.8307], ["Ga", "4a", 0.0016, 0.3348, 0.4731], ["Ga", "4a", 0.2307, 0.4125, 0.8388], ["Ga", "4a", 0.2693, 0.0878, 0.3242], ["O", "4a", 0.0008, 0.417, 0.3324], ["O", "4a", 0.0227, 0.0992, 0.7146], ["O", "4a", 0.1201, 0.295, 0.3265], ["O", "4a", 0.1218, 0.3811, 0.6607], ["O", "4a", 0.1257, 0.1964, 0.9893], ["O", "4a", 0.135, 0.4667, 0.9712], ["O", "4a", 0.1476, 0.0446, 0.232], ["O", "4a", 0.2372, 0.1642, 0.4455], ["O", "4a", 0.2703, 0.3417, 0.9871], ["O", "4a", 0.3498, 0.4548, 0.7353], ["O", "4a", 0.3631, 0.0336, 0.4645], ["O", "4a", 0.3713, 0.3103, 0.4505], ["O", "4a", 0.374, 0.1209, 0.1488], ["O", "4a", 0.3815, 0.2061, 0.8423], ["O", "4a", 0.4946, 0.2485, 0.1639]], "relaxed_in": "r²SCAN", "starting_structure": "a calculated one from the Materials Project"}, "values": {"r²SCAN_gap_without_the_coupling_eV": 4.27, "r²SCAN_gap_with_the_coupling_eV": 4.26, "valence_top_at": "zone-boundary point k = (0, 1, 0)", "conduction_bottom_at": "Γ", "valence_spin_splitting_meV": 0, "valence_spin_splitting_coefficient_α_eV_Å": "under 0.05", "conduction_spin_splitting_meV": 0, "conduction_spin_splitting_coefficient_α_eV_Å": "under 0.05"}, "ground_state": {"method": "r²SCAN", "program": "dft", "energy_above_hull_meV_per_atom": 0, "magnetic_order": "none"}, "notes_on_the_results": {"notes": ["Without the coupling, neither edge is a threefold level that lies clear of the other bands, so no split-off energy is given.", "Spins at the valence edge: the band's two branches lie within 1 meV of each other. Near the zone-boundary point k = (0, 1, 0) they have no splitting that is linear in k, or one with a coefficient under 0.05 eV Å. The fit gives about 0.013, which is too small to be resolved here.", "Spins at the conduction edge: the band's two branches lie within 1 meV of each other. Near Γ they have no splitting that is linear in k, or one with a coefficient under 0.05 eV Å."]}, "run_times": {"this_property": ["r²SCAN+SOC single point with band energies (54 atoms, 12 k-points, with a search for the band edges over many further k-points): 5.9 min on 16 vCPUs (AMD EPYC)."]}}